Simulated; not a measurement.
{"what": "Modifying a surface, as before an etch: added H, on a monolayer of WS₂", "coverage": "16 H atoms in the cell, which is 11.5 per nm², or 1 for each (1×1) cell of the unreconstructed face", "series": "The coverage changes, through 2, 4, 8, 12 and 16 in the cell.", "method": "Plane-wave PAW DFT in our DFT code, with a smooth cutoff centred on 570 eV, a Γ-centred 3×3 mesh, a dipole correction, and Gaussian smearing of 0.02 eV, extrapolated to zero. Slabs and gases were relaxed in r²SCAN+rVV10. RPBE, rev-vdW-DF2 and HSE06 are single points on the r²SCAN+rVV10 structures and lattice, and of those only rev-vdW-DF2 has dispersion. The cell keeps the untreated lattice, so a modified layer can be strained. Energies have no zero-point, thermal or spin–orbit terms, and none is a barrier. Each slab's energy had a search for lower electronic states, spin-polarised ones included (a lighter one in HSE06). Each gas is the lowest of a few shapes, in each functional's own lowest spin, which needn't be the measured ground state.", "starting_surface": "W₁₆S₃₂, over 139.3 Å². The sheet has the bulk crystal's lattice, and its lowest plane of atoms is held.", "search": "Basin hopping with short anneals, on the learned potential PET-MAD-S (1.6), which has no spin, tried 18,813 structures, with the added atoms on the surface, in its bonds and beneath it. From the lowest, 400 more were tried on another learned potential. The lowest structures on like materials were also tried here, first on a learned potential. The surface's own atoms could move, but none was added or lost. A structure didn't count if a molecule had come off (but for a hydride that hydrogen bonds hold), if two like added atoms had bonded, if one lay among the held atoms, or if it stood over 6 Å above the starting top. DFT calculated 20 of them and relaxed 9, with PET-MAD-S choosing the optimiser's steps. DFT ranked them without spin, apart from the few that had a search for lower states, and then tried 5 of the others again with spin. The lowest in this cell needn't be the real surface's form, nor one that it can reach.", "known_errors": "This surface's values haven't been checked against measurements. On elemental metals, r²SCAN+rVV10 overbound 14 measured adatoms by a mean 12% of their bonds (0.41 eV), and RPBE erred by 5%. Against nine measured enthalpies of reactions among main-group gases, the bare electronic energies were off by a mean 2% (0.16 eV) in r²SCAN+rVV10, 8% in RPBE, 5% in rev-vdW-DF2 and 2% in HSE06. Against four of tungsten's fluorides, which also lack spin–orbit coupling, r²SCAN+rVV10 overbound by a mean 7% (0.9 eV). Removal energies haven't been checked against measurements, and aren't etch rates. They can jump by several eV between coverages, with how well the hole heals. Of about 1,600 whose remaining atoms another calculation also reached, a fifth were over 10% lower with the rest in its lowest known form. RPBE's removal energies can be far below the others'. In one test each on Si, TiN and HfO₂, relaxing the slabs in RPBE at its own volume raised them by 1, 5 and 19% (up to 0.65 eV), which closed under a fifth of that difference. A second search, twice as hard and from another seed, ended over 0.05 eV a cell above or below the first in 3 of 78 plain overlayers, and in 33 of 76 rebuilt layers. Those 33 differed by a median 3% of the mean reaction energy (0.04 eV), and four by over 10%. On the same structures and one k-point, VASP differed from our DFT code by a mean 0.7% in both 173 reaction energies (0.01 eV) and 100 removal energies (0.03 eV). Lower structures can still have been missed. A rebuilt layer's shift of levels depends on the structure that its search ended in, which all the methods share. In 76 such layers a second search moved it by a mean 22% (0.24 eV) in r²SCAN+rVV10, and by up to 2 eV, with a change of sign. It moved 78 plain overlayers' shifts by a mean 4%, and seven of those by 0.05 to 0.5 eV.", "lowest_structure_in_r²SCAN+rVV10": "Back bonds broken in the cell: 10. Added atoms that lie beneath a neighbour: 4. Atoms other than H, N, O, S and halogens that lie over 1.2 Å from the starting places that they best match: 1 W (up to 5.2 Å; 1 lifted by over 1.5 Å, and at most 4.2). New bonds among the surface's own atoms: 2 W–S. Two H on the lifted W lie only 0.93 Å apart, as an H₂ ligand, though that is beyond our limit for a bond.", "reaction_energies_eV (negative is downhill)": [{"reaction": "1/2 H₂(g) → H(surface)", "mean_from_the_starting_surface": {"r²SCAN+rVV10": 0.64, "RPBE": 0.69, "rev-vdW-DF2": 0.65, "HSE06": 0.65}, "methods_on_its_sign": "they agree", "mean_from_12_to_16_in_the_cell": {"r²SCAN+rVV10": -0.36, "RPBE": -0.41, "rev-vdW-DF2": -0.26, "HSE06": -0.41}}, {"reaction": "H(g) → H(surface)", "mean_from_the_starting_surface": {"r²SCAN+rVV10": -1.7, "RPBE": -1.6, "rev-vdW-DF2": -1.78, "HSE06": -1.61}, "methods_on_its_sign": "they agree"}], "taking_off_an_atom": {"about": "The energy to take one atom of the surface into the gas, alone or with ligands from within 5 Å. PET-MAD-S ranked up to 12 unlike atoms that have enough within that reach, mostly with only their own and the nearest others, and DFT relaxed what the easiest of those left behind. That had no further search, so each value is an upper bound on its reaction's energy in this cell. A lone atom was taken from a modified site. Bonds and moves are net changes, since a like atom can drop into the hole. Only these products were tried.", "from_this_surface": [{"leaves_as": "H₂S(g)", "its_unpaired_electrons_in_r²SCAN+rVV10": 0, "energy_eV": {"r²SCAN+rVV10": 0.65, "RPBE": 0.21, "rev-vdW-DF2": 0.64, "HSE06": 0.43}, "methods_on_the_sign": "they agree", "bonds_cut": {"W–S": 1}, "net_bonds_gained_by_the_rest": {"W–S": 1}, "its_ligands": "It had 2 of its 2 ligands already.", "atoms_tried": 11, "largest_move_of_the_rest_Å": 2.74}], "from_the_starting_surface": [{"leaves_as": "S(g)", "its_unpaired_electrons_in_r²SCAN+rVV10": 2, "energy_eV": {"r²SCAN+rVV10": 6.28, "RPBE": 5.3, "rev-vdW-DF2": 6.19, "HSE06": 6.06}, "methods_on_the_sign": "they agree", "bonds_cut": {"W–S": 3}, "atoms_tried": 1, "largest_move_of_the_rest_Å": 0.06}]}, "the_modified_layer": {"about": "All in r²SCAN+rVV10, as means over each group. For the surface's own atoms, two numbers are the values before and after the modification. Bonds are judged by distance. A back bond joins two of the starting surface's atoms, other than H and terminal groups, and counts as broken once it's 25% longer or another atom has gone into it. ICOHP (more negative for a stronger covalent bond, and not a bond energy) and the bond order ICOBI come from our DFT code's own, still provisional projection, and compare only between bonds of the same elements. Bader's charges are left out where their basins are in doubt. Löwdin's depend on the projection, and show only trends.", "added_atoms": [{"atoms": "5 H, bonded to 1 W", "height_over_those_Å": 0.71, "Bader_charge_e": -0.16, "Löwdin_charge_e": 0.0, "H–W": {"length_Å": 1.702, "range_Å": [1.68, 1.75], "ICOHP_eV": -3.3, "ICOBI": 0.63}}, {"atoms": "4 H, bonded to 1 S", "height_over_those_Å": 0.79, "Bader_charge_e": -0.01, "Löwdin_charge_e": 0.13, "H–S": {"length_Å": 1.352, "ICOHP_eV": -6.97, "ICOBI": 0.91}}, {"atoms": "3 H, bonded to 2 W", "height_over_those_Å": 0.88, "Bader_charge_e": -0.39, "Löwdin_charge_e": -0.18, "H–W": {"length_Å": 1.898, "range_Å": [1.82, 2.05], "ICOHP_eV": -2.29, "ICOBI": 0.35}}, {"atoms": "2 H, bonded to 1 S, with at least one of those over 0.6 Å above it", "height_over_those_Å": -1.13, "Bader_charge_e": 0.12, "Löwdin_charge_e": 0.15, "H–S": {"length_Å": 1.37, "ICOHP_eV": -6.82, "ICOBI": 0.85}}, {"atoms": "2 H, bonded to 1 W, with at least one of those over 0.6 Å above it", "height_over_those_Å": -0.73, "Bader_charge_e": -0.14, "Löwdin_charge_e": 0.01, "H–W": {"length_Å": 1.734, "range_Å": [1.7, 1.77], "ICOHP_eV": -3.07, "ICOBI": 0.56}}], "lowest_and_highest_added_atom_over_the_starting_top_Å": [-1.15, 4.33], "mean_distance_to_the_nearest_like_added_atom_Å": {"H": 1.87}, "the_surface's_atoms": [{"atoms": "2 S, bonded to 1 H of the added atoms", "rise_Å": -0.01, "Bader_charge_e": [-0.73, -0.37], "change_of_Löwdin_charge_e": 0.08, "back_bonds_an_atom": {"before": 3.0, "kept": 2.0, "broken": 1.0}, "kept_back_bonds": {"to": "W", "length_Å": [2.407, 2.449], "ICOHP_eV": [-3.75, -3.44], "ICOBI": [0.654, 0.596]}}, {"atoms": "2 lifted S, bonded to 2 H of the added atoms", "rise_Å": 3.06, "Bader_charge_e": [-0.73, -0.01], "change_of_Löwdin_charge_e": 0.19, "back_bonds_an_atom": {"before": 3.0, "kept": 0.5, "broken": 2.5, "new": {"W": 0.5}}, "kept_back_bonds": {"to": "W", "length_Å": [2.407, 2.585], "ICOHP_eV": [-3.75, -2.79], "ICOBI": [0.653, 0.441]}}, {"atoms": "2 W, bonded to 1 H of the added atoms", "rise_Å": -0.03, "Bader_charge_e": [1.46, 1.43], "change_of_Löwdin_charge_e": -0.01, "back_bonds_an_atom": {"before": 6.0, "kept": 5.0, "broken": 1.0}, "kept_back_bonds": {"to": "S", "length_Å": [2.407, 2.392], "ICOHP_eV": [-3.75, -3.87], "ICOBI": [0.654, 0.664]}}, {"atoms": "2 W, bonded to 2 H of the added atoms", "rise_Å": -0.08, "Bader_charge_e": [1.46, 1.56], "change_of_Löwdin_charge_e": 0.09, "back_bonds_an_atom": {"before": 6.0, "kept": 4.5, "broken": 1.5}, "kept_back_bonds": {"to": "S", "length_Å": [2.406, 2.381], "ICOHP_eV": [-3.75, -4.12], "ICOBI": [0.654, 0.753]}}, {"atoms": "1 lifted W, bonded to 7 H of the added atoms", "rise_Å": 4.24, "Bader_charge_e": [1.46, 1.55], "change_of_Löwdin_charge_e": -0.23, "back_bonds_an_atom": {"before": 6.0, "kept": 1.0, "broken": 5.0, "new": {"S": 2.0}}, "kept_back_bonds": {"to": "S", "length_Å": [2.407, 2.585], "ICOHP_eV": [-3.75, -2.79], "ICOBI": [0.653, 0.441]}}], "broken_back_bonds_in_the_cell": 10}, "levels_eV": {"about": "The edges are the highest filled and lowest empty levels on the mesh, from the vacuum over the top face.", "edges": {"r²SCAN+rVV10": {"before": {"whole_slab": [-5.95, -3.98]}, "after": {"whole_slab": [-3.69, -3.39]}}, "HSE06": {"before": {"whole_slab": [-6.12, -3.79]}, "after": {"whole_slab": [-3.83, -3.17]}}}, "rise_of_the_vacuum_level_over_the_held_atoms'_potential": {"r²SCAN+rVV10": -1.48, "RPBE": -1.4, "rev-vdW-DF2": -1.41, "HSE06": -1.52}}, "other_structures": {"others_that_r²SCAN+rVV10_relaxed_to_within_0.01_to_0.2_eV_a_cell": 3, "some_with_other_sites_or_bonds (which needn't be the next lowest)": [{"r²SCAN+rVV10_energy_above_this_one_eV_a_cell": 0.03, "added_atoms": "5 H bonded to 1 W; 3 H bonded to 1 S; 3 H bonded to 1 S, with at least one of those over 0.6 Å above it; 3 H bonded to 2 W; 2 H bonded to 1 W, with at least one of those over 0.6 Å above it. Broken bonds of the surface's own: 10. New ones: 2."}]}, "structure": {"about": "Relaxed in r²SCAN+rVV10, in Cartesian Å, and without its 0 deepest atoms.", "cell": [[12.682, 0.0, 0.0], [-6.341, 10.983, 0.0], [0.0, 0.0, 23.0]], "added": ["H 1.62 0.35 9.46", "H 11.74 0.18 8.99", "H 3.07 0.89 8.98", "H -4.02 10.01 8.75", "H -0.37 2.45 8.53", "H -2.74 10.76 8.04", "H 3.06 1.62 7.35", "H -2.85 10.74 7.12", "H 0.67 3.20 7.08", "H 5.23 10.90 7.06", "H -4.34 9.85 7.04", "H 0.87 8.68 6.16", "H 4.74 1.62 6.09", "H -1.24 6.11 4.59", "H -3.61 8.87 4.58", "H -1.64 8.09 3.98"], "others": ["S 0.94 2.67 8.32", "S 5.96 10.35 8.07", "W 1.98 0.38 7.81", "S 0.02 9.15 5.21", "S 4.76 6.40 5.15", "S 3.19 9.15 5.15", "S 9.55 3.71 5.14", "S 1.62 0.84 5.14", "S 8.01 6.47 5.14", "S 7.93 0.93 5.13", "S 6.35 3.66 5.12", "S 11.09 0.92 5.12", "S 3.17 3.65 5.12", "S 6.38 9.13 5.12", "S 1.54 6.41 5.12", "S 0.00 3.69 5.12", "S 4.76 0.78 5.03", "W 7.96 4.60 3.59", "W 0.01 1.82 3.58", "W 3.18 7.32 3.58", "W 6.35 7.31 3.58", "W 4.76 10.06 3.58", "W 1.63 10.08 3.58", "W 9.51 1.85 3.58", "W 4.76 4.58 3.57", "W 1.59 4.58 3.57", "W -1.57 4.60 3.55", "W 6.37 1.84 3.54", "W 3.15 1.83 3.54", "W 0.00 7.34 3.52", "W -4.76 10.03 3.52", "W -3.25 7.43 3.46", "S 7.93 0.92 2.01", "S 7.93 6.41 2.01", "S 9.51 3.66 2.01", "S 6.34 3.66 2.01", "S 4.76 6.41 2.01", "S -1.58 6.41 2.01", "S 3.17 9.15 2.01", "S 0.00 9.15 2.01", "S 1.59 6.41 2.01", "S -3.17 9.15 2.01", "S 11.10 0.92 2.01", "S 6.34 9.15 2.01", "S 0.00 3.66 2.01", "S 3.17 3.66 2.01", "S 4.76 0.92 2.01", "S 1.59 0.92 2.00"]}, "run_times": ["r²SCAN+rVV10 relaxation of the starting surface in our DFT code, with other functionals' single points (48 atoms): 1,010 s on 16 vCPUs (AMD EPYC 9755).", "r²SCAN+rVV10 relaxations of a gas in our DFT code, with other functionals' single points, 4 runs (1 to 3 atoms): 29 to 671 s each on 8 vCPUs (AMD EPYC).", "relaxations with the treatment undone, on the learned potential PET-MAD-S (1.6): 25 s on 16 vCPUs (AMD EPYC 9755).", "r²SCAN+rVV10 relaxations of the surfaces that products leave behind, in our DFT code, with other functionals' single points, 2 runs (47 to 61 atoms): 1,300 to 2,791 s each on 16 vCPUs (AMD EPYC 9755, Intel Xeon 6975P-C).", "HSE06 single points in our DFT code, from r²SCAN+rVV10's states, 2 runs (47 to 64 atoms): 56 to 74 s each on one H100.", "basin hopping on the learned potential PET-MAD-S (1.6), 2 runs (64 atoms): 5,797 to 15,613 s each on 16 vCPUs (AMD EPYC 9755).", "random changes to structures, with no calculation, 2 runs: 3 s each on 4 vCPUs (AMD EPYC).", "relaxations with a learned potential, and not DFT, 3 runs (64 atoms): 1 to 9 s each on one shared H100.", "r²SCAN+rVV10 relaxations of a coverage's candidates in our DFT code, with other functionals' single points, 2 runs (64 atoms): 5,991 to 8,171 s each on 16 vCPUs (AMD EPYC 9755)."]}